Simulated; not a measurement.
{"property": "energy of a planar fault", "host": "ZnSe", "host_structure": "zinc-blende", "fault": "coherent twin boundary on (1 1 1)", "condition": "−3% of normal strain", "series": ["The coherent twin boundary on (1 1 1) in zinc-blende ZnSe, by normal strain"], "definition": "The energy is the excess over the perfect crystal, for each unit of the fault's area. The twin is a rotated one, which keeps the crystal's polarity. The strain lies along the normal, with the plane's lattice held. Every functional's energy is at r²SCAN's constant normal stress, and counts the work done against that, which is most of the strain's effect, so their agreement on it says little.", "method": "r²SCAN, with plane waves and PAW, in a periodic cell of 44 atoms with no vacuum, and two boundaries in its 70 Å. The stacking defines the structure, so none was searched for. The atoms and the cell relaxed along the normal, keeping the threefold symmetry. The plane waves faded out smoothly about a cutoff of 450 eV, with Gaussian smearing of 0.01 eV, and energies are taken to zero width. It was relaxed on 7×7×1 k-points, and its energy is on 12×12×1. The DFT code's search for lower electronic states ran on each final structure, and included magnetic ones. HSE06, PBEsol and LDA repeated it as single points on r²SCAN's structures, at 300, 300 and 300 eV. The structures were scaled by 0.994 for PBEsol and 0.983 for LDA, which brings the pure host to that functional's own volume. HSE06 took the coarser mesh, and its energies add r²SCAN's change from that to the finer one. TASK gave band edges alone. There is no spin–orbit coupling, and no vibration or temperature. Neighbours are listed out to 2.99 Å, or to 1.22 times the nearest one's distance if that is more.", "known_errors": "Against measured intrinsic, I2 and single Shockley faults in 20 semiconductors, the median error was 10% (6 mJ/m²) in r²SCAN, 11% in HSE06, 18% in PBEsol and 29% in LDA. r²SCAN missed by a factor of 1.7 to 4.6 in ZnO, where it was low, and in GaN, InN, BeO, ZnS and ZnSe, where it was high. Other stackings' energies weren't checked. Cells half as long again moved 14 faults' energies by 1.2 mJ/m² (0.5%) on average, and at most by 9 (2.5%). The effect of strain or of carriers hasn't been checked against measurements.", "fault_energy_mJ_per_m2": {"r2SCAN": 14.3, "HSE06": 9.9, "PBEsol": 14.2, "LDA": 16.0}, "agreement": "The methods agree on the sign. They span 6.1, or 45% of their mean size.", "band_edges": {"about": "These are one-electron levels of the repeated cell, with no exciton. Each shift is from the perfect crystal's edge, aligned by the atoms' potentials midway between faults, and a narrowing over the gap means that the bands overlap. r²SCAN looked for the edges at the crystal's valleys and along lines of the plane's zone, and the other functionals took its best k-points, which are in the cell's first two reciprocal vectors. A share is a level's within 4 Å of a fault's middle, where 18% of the atoms lie. A level that the fault binds weakly or repels depends on the faults' spacing, and on the field that their steps of potential leave between them. A shift away from the gap comes from the repetition, and a lone fault has none. Against 12 measured falls of an exciton's energy at stacking faults, HSE06's narrowing had a median error of 23% (0.03 eV). It was within 15% for six of seven faults in 4H-SiC and 78% too large for the (4,1) fault, and 31 to 52% too small in GaN, ZnO and GaAs. Other boundaries' levels weren't checked. Cells half as long again moved five narrowings by 0.02 eV (14%) on average, and more than doubled 3C-SiC's, which is polar.", "HSE06": {"perfect_gap_eV": 2.418, "narrowing_eV": -0.014, "last_filled_level": {"shift_eV": -0.006, "share_near_a_fault": 0.18, "k_in_the_plane": [0.0, 0.0]}, "first_empty_level": {"shift_eV": 0.008, "share_near_a_fault": 0.16, "k_in_the_plane": [0.0, 0.0]}}, "r2SCAN": {"perfect_gap_eV": 1.872, "narrowing_eV": -0.015, "last_filled_level": {"shift_eV": -0.006, "share_near_a_fault": 0.18, "k_in_the_plane": [0.0, 0.0]}, "first_empty_level": {"shift_eV": 0.009, "share_near_a_fault": 0.16, "k_in_the_plane": [0.0, 0.0]}}, "TASK": {"perfect_gap_eV": 2.923, "narrowing_eV": -0.016, "last_filled_level": {"shift_eV": -0.005, "share_near_a_fault": 0.18, "k_in_the_plane": [0.0, 0.0]}, "first_empty_level": {"shift_eV": 0.011, "share_near_a_fault": 0.15, "k_in_the_plane": [0.0, 0.0]}}, "agreement_on_the_narrowing": "The methods agree on the sign. They span 0.002, or 13% of their mean size."}, "rise_in_an_electron's_potential_energy_across_the_fault_towards_the_cation_face_eV": {"r2SCAN": 0.008, "HSE06": 0.011, "PBEsol": 0.007, "LDA": 0.002}, "at_the_fault_r2SCAN": {"energy_for_each_cell_of_the_plane_meV": 12.4, "area_of_that_cell_ang2": 13.9, "on_the_coarser_mesh_mJ_per_m2": 14.3, "expansion_along_the_normal_ang": 0.017, "layers_by_cubic_or_hexagonal_stacking": "ccccchcccccccccchccccc", "nearest_inequivalent_atoms": [{"element": "Se", "height_ang": -5.15, "stacking": "cubic", "neighbours_ang": "1 Zn at 2.418, 3 Zn at 2.434", "bader_charge_e": -0.83}, {"element": "Zn", "height_ang": -4.39, "stacking": "cubic", "neighbours_ang": "1 Se at 2.417, 3 Se at 2.434", "bader_charge_e": 0.84}, {"element": "Se", "height_ang": -1.98, "stacking": "cubic", "neighbours_ang": "1 Zn at 2.417, 3 Zn at 2.436", "bader_charge_e": -0.84}, {"element": "Zn", "height_ang": -1.21, "stacking": "hexagonal", "neighbours_ang": "1 Se at 2.424, 3 Se at 2.436", "bader_charge_e": 0.84}, {"element": "Se", "height_ang": 1.21, "stacking": "hexagonal", "neighbours_ang": "1 Zn at 2.424, 3 Zn at 2.435", "bader_charge_e": -0.84}, {"element": "Zn", "height_ang": 1.97, "stacking": "cubic", "neighbours_ang": "1 Se at 2.417, 3 Se at 2.435", "bader_charge_e": 0.84}, {"element": "Se", "height_ang": 4.39, "stacking": "cubic", "neighbours_ang": "1 Zn at 2.417, 3 Zn at 2.434", "bader_charge_e": -0.83}, {"element": "Zn", "height_ang": 5.14, "stacking": "cubic", "neighbours_ang": "1 Se at 2.418, 3 Se at 2.434", "bader_charge_e": 0.83}]}, "perfect_crystal_r2SCAN": {"space_group": "F-43m (216)", "unstrained_cell_to_which_the_indices_refer": {"a_ang": 5.667, "b_ang": 5.667, "c_ang": 5.667, "alpha": 90.0, "beta": 90.0, "gamma": 90.0}, "bulk_modulus_at_fixed_shape_and_sites_GPa": 65, "unstrained_gap_eV": 1.88, "stress_xx_yy_zz_GPa_tension_positive": [-1.3, -1.3, -3.8], "atoms": [{"element": "Se", "neighbours_ang": "1 Zn at 2.418, 3 Zn at 2.434", "bader_charge_e": -0.83}, {"element": "Zn", "neighbours_ang": "1 Se at 2.418, 3 Se at 2.434", "bader_charge_e": 0.83}]}, "structure_r2SCAN": {"space_group": "P6_3mc (186)", "cell_ang": [[4.007, 0.0, 0.0], [2.003, 3.47, 0.0], [0.0, 0.0, 69.85]], "atoms_ang": ["Zn 0.000 0.000 -0.017", "Se 0.000 0.000 2.401", "Zn 4.007 2.313 3.157", "Se 4.007 2.313 5.574", "Zn 2.003 1.157 6.330", "Se 2.003 1.157 8.748", "Zn 0.000 0.000 9.504", "Se 0.000 0.000 11.921", "Zn 4.007 2.313 12.677", "Se 4.007 2.313 15.094", "Zn 2.003 1.157 15.858", "Se 2.003 1.157 18.282", "Zn 4.007 2.313 19.041", "Se 4.007 2.313 21.458", "Zn 0.000 0.000 22.214", "Se 0.000 0.000 24.631", "Zn 2.003 1.157 25.387", "Se 2.003 1.157 27.805", "Zn 4.007 2.313 28.561", "Se 4.007 2.313 30.979", "Zn 0.000 0.000 31.734", "Se 0.000 0.000 34.152", "Zn 2.003 1.157 34.908", "Se 2.003 1.157 37.326", "Zn 4.007 2.313 38.082", "Se 4.007 2.313 40.499", "Zn 0.000 0.000 41.255", "Se 0.000 0.000 43.673", "Zn 2.003 1.157 44.429", "Se 2.003 1.157 46.846", "Zn 4.007 2.313 47.602", "Se 4.007 2.313 50.019", "Zn 0.000 0.000 50.783", "Se 0.000 0.000 53.207", "Zn 4.007 2.313 53.966", "Se 4.007 2.313 56.383", "Zn 2.003 1.157 57.139", "Se 2.003 1.157 59.556", "Zn 0.000 0.000 60.312", "Se 0.000 0.000 62.730", "Zn 4.007 2.313 63.486", "Se 4.007 2.313 65.904", "Zn 2.003 1.157 66.659", "Se 2.003 1.157 69.077"]}, "run_times": ["r²SCAN relaxation of the perfect crystal, in the DFT code (2 atoms): 9 s on 8 vCPUs (AMD EPYC).", "r²SCAN relaxation of a fault, with single points of it and of the perfect crystal, in the DFT code (44 atoms): 694 s on 16 vCPUs (AMD EPYC 9755).", "HSE06 single points on r²SCAN's structures, in the DFT code (44 atoms): 1,483 s on 16 vCPUs (Intel Xeon 6975P-C).", "PBEsol search for the perfect crystal's volume, in the DFT code (2 atoms): 4 s on 8 vCPUs (AMD EPYC).", "PBEsol single points on r²SCAN's structures, in the DFT code (44 atoms): 114 s on 16 vCPUs (AMD EPYC).", "LDA search for the perfect crystal's volume, in the DFT code (2 atoms): 4 s on 8 vCPUs (AMD EPYC).", "LDA single points on r²SCAN's structures, in the DFT code (44 atoms): 214 s on 16 vCPUs (AMD EPYC 9755).", "TASK single points on r²SCAN's structures, in the DFT code (44 atoms): 330 s on 32 vCPUs (AMD EPYC 9755)."]}